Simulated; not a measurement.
{"formula": "C4H2ClF6N3O", "space_group": "P-1", "property": "relaxed structure and formation energy", "method": {"name": "r²SCAN+rVV10", "program": "dft", "known_error": "On molecular and organic crystals with hydrogen in our tests, none with a Hubbard U, it put 14 formation energies 0.1 eV per atom below their measured enthalpies, and made volumes 5% too small, on average. Its competing phases and elements may have used any of our builds. Put on one zero, their energies agreed within 0.13 meV per atom in nine of ten, but about one magnetic run in fifty ended in another state."}, "notes": ["The hull is built from a list of measured and predicted phases of these elements, in the same method. Most of those were relaxed by a learned potential and then loosely by DFT, which in a few left the potential's cell as it was.", "The cohesive energy is relative to free atoms, and not to free molecules.", "An organic compound can lie far above the hull and still keep, since its bonds change only over high barriers.", "The groups are judged by their atoms' distances, and leave out bonds to metals.", "A label such as C1 counts that element's sites, in the structure's order.", "The formation energy is relative to graphite, H₂ molecules, O₂ molecules, N₂ molecules, Cl₂ molecules and F₂ molecules.", "Our list of phases has no other structure of this formula, so none was compared.", "In a crystal of molecules, the gap in r²SCAN+rVV10 was typically 35 to 45% narrower than by G₀W₀ in our tests."], "caution": "Some of these results are doubtful; see the notes after them.", "values": {"formation_energy_eV_per_atom": -0.865, "energy_above_hull_meV_per_atom": 298, "cohesive_energy_eV_per_atom": 4.36, "band_gap_eV": 3.47, "gap_is_direct": true, "least_direct_gap_eV": 3.47, "density_g_per_cm3": 2.13, "volume_Å3_per_atom": 11.79, "magnetic_order": "none", "covalent_groups_of_non_metals_per_formula_unit": {"C4H2ClF6N3O": 1}, "dimensions_of_bonding": 0, "is_polar": false, "nearest_neighbours_Å": {"H–O": 0.99, "H–N": 1.02, "C–N": 1.27, "C–F": 1.33, "C–Cl": 1.72}, "neighbours": {"C1 and C4": "3 F at 1.33 to 1.34 Å and 1 C at 1.51 Å", "C2": "1 N at 1.27 Å, 1 C at 1.51 Å (N–C–C 118°) and 1 Cl at 1.72 Å", "C3": "2 N at 1.28 and 1.36 Å (123° apart) and 1 C at 1.51 Å", "H1": "1 O at 0.99 Å, facing 1 N at 1.84 Å (O–H···N 149°)", "H2": "1 N at 1.02 Å, with 1 Cl to the side at 2.49 Å (N–H···Cl 105°)", "O": "1 H at 0.99 Å and 1 N at 1.39 Å", "N1": "1 C at 1.28 Å and 1 O at 1.39 Å (C–N–O 111°)", "N2": "1 C at 1.27 Å and 1 N at 1.33 Å (C–N–N 119°)", "N3": "1 H at 1.02 Å, 1 N at 1.33 Å and 1 C at 1.36 Å (N–N–C 121°)", "Cl": "1 C at 1.72 Å", "F1, F2, F3, F4, F5 and F6": "1 C at 1.33 to 1.34 Å"}, "lowest_mixture_of_other_formulas": [{"formula": "CF4", "space_group": "C2/c", "share_of_atoms": 0.441, "formation_energy_eV_per_atom": -2.036, "structure_is_from": "the Materials Project"}, {"formula": "NH4Cl", "space_group": "P-43m", "share_of_atoms": 0.176, "formation_energy_eV_per_atom": -0.706, "structure_is_from": "the Materials Project"}, {"formula": "N2", "space_group": "P4_2/mnm", "share_of_atoms": 0.147, "formation_energy_eV_per_atom": -0.047, "structure_is_from": "the Materials Project"}, {"formula": "C", "share_of_atoms": 0.108}, {"formula": "CO2", "space_group": "Pa-3", "share_of_atoms": 0.088, "formation_energy_eV_per_atom": -1.384, "structure_is_from": "the Materials Project"}, {"formula": "C2Cl6", "space_group": "Pnma", "share_of_atoms": 0.039, "formation_energy_eV_per_atom": -0.301, "structure_is_from": "the Materials Project"}], "energy_above_that_mixture_meV_per_atom": 298}, "measured": ["Measured at 296 K: a = 5.141 Å, b = 6.916 Å, c = 13.250 Å, α = 75.08°, β = 81.69° and γ = 83.08° (Abdul-Ghani et al., Acta Crystallographica C, 1994; COD 2009713). The relaxed volume is 10.7% smaller. In the measured cell, the relaxed fractional coordinates put the farthest atom 0.47 Å from its measured place. One C atom's 3 nearest F in the measured crystal lie at a mean of 1.30 Å, and in the relaxed one the same atoms lie at a mean of 1.34 Å. One C atom's nearest N in the measured crystal lies at 1.24 Å, and in the relaxed one those two lie 1.27 Å apart. Either the calculation or the measurement may be at fault, since published coordinates are often much less sure than the cell.", "Measured: volume 13.20 Å³/atom (296 K, diffraction)."], "structure": {"cell": {"a": 4.798, "b": 6.788, "c": 12.941, "alpha": 76.82, "beta": 78.3, "gamma": 83.53}, "sites": [["C", "2i", 0.1541, 0.1558, 0.0777], ["C", "2i", 0.2939, 0.202, 0.163], ["C", "2i", 0.3253, 0.0582, 0.6378], ["C", "2i", 0.3536, 0.2761, 0.6415], ["H", "2i", 0.0377, 0.8241, 0.5264], ["H", "2i", 0.4316, 0.7595, 0.7001], ["O", "2i", 0.1572, 0.8216, 0.5806], ["N", "2i", 0.1726, 0.0274, 0.573], ["N", "2i", 0.4042, 0.0553, 0.2254], ["N", "2i", 0.4552, 0.9049, 0.7036], ["Cl", "2i", 0.3099, 0.4547, 0.1606], ["F", "2i", 0.0906, 0.7291, 0.9304], ["F", "2i", 0.0957, 0.9617, 0.1005], ["F", "2i", 0.2275, 0.4015, 0.5664], ["F", "2i", 0.2301, 0.316, 0.7378], ["F", "2i", 0.3239, 0.195, 0.9804], ["F", "2i", 0.3729, 0.6803, 0.376]], "relaxed_in": "r²SCAN+rVV10", "before_relaxation": {"source": "a measured one from the Crystallography Open Database", "space_group": "P-1", "cell": {"a": 5.141, "b": 6.916, "c": 13.25, "alpha": 75.08, "beta": 81.69, "gamma": 83.08}, "sites": [["C", "2i", 0.157, 0.163, 0.086], ["C", "2i", 0.292, 0.2011, 0.1695], ["C", "2i", 0.32, 0.0565, 0.636], ["C", "2i", 0.323, 0.2716, 0.6441], ["H", "2i", 0.09, 0.841, 0.532], ["H", "2i", 0.44, 0.782, 0.689], ["O", "2i", 0.1856, 0.8248, 0.5766], ["N", "2i", 0.1721, 0.0301, 0.5728], ["N", "2i", 0.4042, 0.057, 0.2298], ["N", "2i", 0.4685, 0.907, 0.6956], ["Cl", "2i", 0.2912, 0.4492, 0.1701], ["F", "2i", 0.0877, 0.763, 0.9104], ["F", "2i", 0.154, 0.9722, 0.0933], ["F", "2i", 0.1797, 0.3947, 0.5748], ["F", "2i", 0.2254, 0.2932, 0.738], ["F", "2i", 0.2629, 0.2428, 0.9918], ["F", "2i", 0.4357, 0.6703, 0.375]]}}, "notes_on_the_results": {"notes": ["DFT reaches this structure both by itself and after a learned potential has taken the relaxation's first steps. No distortion of lower symmetry was looked for, except any that an order of spins or orbitals brings, so the crystal may be unstable against one.", "The crystal's relaxation moved far from the starting structure.", "Its volume ends 11% smaller and its cell's a ends 7% shorter than in the measured structure from which it began. The calculation leaves out thermal and zero-point expansion.", "The strongest bonds, judged by their lengths, form separate C₄H₂ON₃ClF₆ groups, and the shortest contact between those is H–N at 1.84 Å. Between atoms other than H it is O–N at 2.74 Å.", "No moments survive from a start with parallel spins.", "The band gap is direct, at the zone-boundary point k = (0.5, 0, 0). Here k is in the reciprocal axes of the conventional cell."]}, "run_times": {"relaxation_and_ground_state": ["The learned potential PET-MAD, first guess at the structure, which DFT may not use (34 atoms): 27 s on 4 vCPUs (Intel Xeon).", "r²SCAN+rVV10 single point, 2 runs (34 atoms, 24 k-points, spin-polarised): 17 to 18 s each on 16 vCPUs (AMD EPYC).", "r²SCAN+rVV10 relaxation, 5 runs (34 atoms): from 8 s (30 k-points, 2 steps) to 31 s (24 k-points, 15 steps) on 16 vCPUs (AMD EPYC), summing to 1.7 min.", "r²SCAN+rVV10 single point with band energies, 3 runs (34 atoms, 30 k-points): from 10 s (bands at 30 k-points) to 17 s (bands at 123 k-points) on 16 vCPUs (AMD EPYC), summing to 43 s.", "Together these used 50 vCPU-minutes."]}}